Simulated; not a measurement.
{"formula": "InAlSb2", "space_group": "R3m", "property": "Pockels effect", "method": {"name": "r²SCAN perturbation theory for χ⁽²⁾, the Raman tensors and the Born charges, and r²SCAN+rVV10 finite displacements for the vibrations at Γ, in a clamped cell at 0 K and at low optical frequency", "program": "The DFT code, with our own scripts for combining those by Veithen, Gonze and Ghosez's formula", "known_error": "In our tests on three crystals whose gaps in r²SCAN are under 1.5 eV, CdSe's r was 0.9 times the measured one, GaAs's 1.4 times, and CuCl's had the wrong sign."}, "notes": ["r is in Voigt's notation, with x along a and z along c. Symmetry gives the entries that aren't listed, and all change sign in the inverted crystal.", "Each largest value is over all polarisations of the light and directions of the field. The field's sense, which isn't given, is the one that makes r positive, and its parts' signs follow that.", "A field E changes the refractive index n by −n³rE/2.", "The values leave out spin–orbit coupling.", "The remaining notes are on the crystal's structure and ground state.", "Without spin–orbit coupling, a narrow gap in r²SCAN+rVV10 of a compound of Sb, Te, Hg or Tl can be too wide as well as too narrow.", "With spin–orbit coupling a gap in r²SCAN+rVV10 is usually too narrow, so it needn't be nearer the real one than the gap without."], "structure": {"cell": {"a": 4.48, "c": 21.959}, "sites": [["In", "3a", 0, 0, 0], ["Al", "3a", 0, 0, 0.4989], ["Sb", "3a", 0, 0, 0.1285], ["Sb", "3a", 0, 0, 0.6199]], "relaxed_in": "r²SCAN+rVV10", "starting_structure": "a calculated one from the Alexandria database"}, "values": {"largest_r_pm_per_V": 4.02, "largest_n3r_pm_per_V": 169, "largest_n3r_over_the_permittivity_along_the_field_pm_per_V": 12.4, "of_the_largest_r": {"light_polarised": "along c", "field": "along c", "electrons_part_pm_per_V": 4.85, "ions_part_pm_per_V": -0.82, "clamped_permittivity_along_the_field": 13.7, "vibrations_that_give_most": [{"frequency_cm-1": 172, "part_pm_per_V": -0.61, "kinetic_energy": "63% on In and 36% on Sb"}, {"frequency_cm-1": 314, "part_pm_per_V": -0.42, "kinetic_energy": "90% on Al and 10% on Sb"}, {"frequency_cm-1": 145, "part_pm_per_V": 0.21, "kinetic_energy": "91% on Sb"}]}, "r_pm_per_V": {"r33": -4.02, "r22": 2.61, "r51": 1.57, "r13": 1.32}, "electrons_parts_pm_per_V": {"r33": -4.85, "r22": 3.21, "r51": 1.89, "r13": 1.9}, "ions_parts_pm_per_V": {"r33": 0.82, "r22": -0.61, "r51": -0.31, "r13": -0.58}, "refractive_indices_for_light_polarised": {"across c": 3.462, "along c": 3.474}}, "ground_state": {"method": "r²SCAN+rVV10", "program": "dft", "energy_above_hull_meV_per_atom": 15, "magnetic_order": "none"}, "notes_on_the_results": {"notes": ["The electrons' response keeps r²SCAN's own gap, which is about 0.9 eV on its k-mesh, though a mesh can miss the band edges. The cell is clamped, as above its acoustic resonances, so the part that a piezoelectric strain adds is left out.", "The product n³r is largest for about the same light and field as r.", "The ratio of n³r to the clamped permittivity along the field is largest for about the same light and field as r.", "The remaining notes are on the crystal's structure and ground state.", "The crystal lies 15 meV per atom above another structure of this formula, one from Alexandria in space group I-42d."]}, "run_times": {"this_property": ["r²SCAN DFPT Raman tensors and χ⁽²⁾ with their ground state (4 atoms, 5×5×5 k-mesh, 12×12×12 k-mesh for the density and further k-points of its own for the field's response): 5.5 min on 16 vCPUs (AMD EPYC).", "r²SCAN+rVV10 finite-difference Γ-point phonons with their ground state (4 atoms, 196 k-points): 18 s on 16 vCPUs (AMD EPYC).", "r²SCAN DFPT permittivity and Born charges with their ground state (4 atoms, 196 k-points, 9×9×9 k-mesh for the density and further k-points of its own for the field's response): 1.9 min on 4 vCPUs (AMD EPYC).", "Together these used 1.7 vCPU-hours."]}}